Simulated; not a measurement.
{"formula": "Lu", "space_group": "P6_3/mmc", "property": "the elastic constants, and the bulk, shear and Young's moduli", "method": {"name": "small strains, starting from the crystal as relaxed in revPBE", "program": "our DFT code", "run_in": "revPBE", "as_run": ["Our DFT code strained the relaxed crystal, in revPBE."], "in_general": "The cell is strained slightly along each independent direction, its atoms are relaxed, and the elastic constants are read from the stresses, in the ground state's own method and magnetic order. The moduli are Hill's means for a dense polycrystal at 0 K. They say how a perfect crystal gives at first, and nothing of when it yields or breaks. Our DFT code, VASP or ABINIT gives the forces and stresses, and our own scripts fit the constants to them. Outside our DFT code they also relax the atoms, and they correct VASP's stress for its cutoff."}, "notes": ["Our DFT code strained the relaxed crystal, in revPBE."], "structure": {"cell": {"a": 3.543, "c": 5.531}, "sites": [["Lu", "2c", "1/3", "2/3", 0.25]], "relaxed_in": "revPBE", "starting_structure": "a measured one from the Crystallography Open Database"}, "values": {"bulk_modulus_in_GPa": 44, "shear_modulus_in_GPa": 30, "Young's_modulus_in_GPa": 73}, "notes_on_the_results": {"notes": ["Elastic constants in GPa (atoms relaxed under strains of about 2%, x along a and y in the plane of a and b): C₁₁ = 86.5, C₁₂ = 28.2, C₁₃ = 19.7, C₃₃ = 87.7, C₄₄ = 28.0.", "A polycrystal, by Hill's mean: bulk modulus 43.9 GPa, shear modulus 29.8 GPa, Young's modulus 72.9 GPa, Poisson's ratio 0.22."]}, "run_times": {"this_calculation": ["Our DFT code, revPBE relaxation in a fixed cell for the elastic constants, 2 runs (2 atoms, 7,935 k-points, 1 step): 6 to 7 s each on 4 vCPUs (AMD EPYC).", "Our DFT code, revPBE relaxation in a fixed cell for the elastic constants, 2 runs (2 atoms, 7,935 k-points, 3 steps): 31 to 54 s each on 16 vCPUs (AMD EPYC).", "Together these used 24 vCPU-minutes."]}}